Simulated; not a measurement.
{"formula": "ZnSnSb2", "space_group": "I-42d", "property": "point defect", "of": {"defect": "O on Sb's site"}, "method": {"name": "r²SCAN+rVV10 supercell at one k-point, searched from several starting structures in PBEsol, corrected for its size, and set against HSE06's band edges", "program": "VASP 6.6.1, with our DFT code for the band edges and the permittivity, and pydefect 0.10.1 for the correction", "known_error": "Twenty donors' levels were 0.15 eV from measured ones on average, but the seven deeper than 0.1 eV were 0.4 off and the worst 1.4; formation energies were 0.5 eV off for Schottky and Frenkel pairs, nearly all in halides, and a like calculation of neutral oxygen vacancies was 0.8 eV off."}, "notes": ["Charges from +1 to −1 were calculated, in a supercell of 48 atoms whose images lie 11.8 Å apart. There, at one mean-value k-point, away from Γ, VASP relaxed nine defect structures with PBEsol, and then, with r²SCAN+rVV10, the best at each charge that the defect held. A relaxation stops, often at its first step in the second functional, once it is predicted to gain under 4 meV more in the first or 8 meV in the second, and that gain is counted. One that runs out of steps may have up to 50 meV left. The size correction (after Kumagai and Oba) uses a static permittivity of 15.2 to 15.4 by axis, from our DFT code's perturbation theory with r²SCAN. That functional gives this crystal a direct gap of only 0.26 eV, so the permittivity is a rough one, from a coarse k-mesh that avoids the points of high symmetry.", "O₂ is taken as no richer than at 1000 K and 1 bar, and all else is at 0 K.", "Only the nearest neighbours are listed, so longer bonds may be left out.", "The remaining notes are on the crystal's structure and ground state.", "With spin–orbit coupling a gap in r²SCAN+rVV10 is usually too narrow, so it needn't be nearer the real one than the gap without."], "caution": "Some of these results are doubtful; see the notes after them.", "structure": {"cell": {"a": 6.277, "c": 12.607}, "sites": [["Zn", "4a", 0, 0, 0], ["Sn", "4b", 0, 0, 0.5], ["Sb", "8d", 0.2234, 0.25, 0.125]], "relaxed_in": "r²SCAN+rVV10", "starting_structure": "a calculated one from the Materials Project"}, "values": {"host_band_gap_eV": 0.57, "stable_charges": [0, -1], "transition_levels": [{"charges": "0/-1", "above_valence_band_eV": 0.02, "below_conduction_band_eV": 0.56, "kind": "shallow acceptor"}], "formation_energy_with_fermi_level_at_valence_band_top_eV": {"0": 2.3, "-1": 2.32}, "formation_energy_with_fermi_level_in_mid_gap_eV": 2.03, "growth_for_these_energies": {"favours_the_defect": "most", "chemical_potentials_from_elements_at_0_K_eV": {"O": -3.02, "Sb": 0.0}, "in_equilibrium_with": ["solid ZnO from the Materials Project", "solid SnSb from the Materials Project"]}}, "ground_state": {"method": "r²SCAN+rVV10", "program": "our DFT code", "energy_above_hull_meV_per_atom": 0, "magnetic_order": "none"}, "notes_on_the_results": {"notes": ["Aligned by the mean electrostatic potential, HSE06's valence-band top lies 0.15 eV below r²SCAN+rVV10's, and its conduction-band bottom 0.18 eV above r²SCAN+rVV10's, whose gap is 0.24 eV with the supercell's settings. Spin–orbit coupling is left out, and may narrow that gap by up to a few tenths of an eV. Unless it is said below, a deep level stays put while those edges move, so its depth changes by that edge's shift.", "The level (0/−1) is shallow: no deeper state of its hole was found by a search that began in PBEsol, and a hydrogen-like model with a calculated band mass of 0.28 free-electron masses binds it by roughly 0.016 eV. No positive state was found to be stable in the gap (though the crossing (+1/−1) lies only 0.32 eV inside the valence band).", "At a charge of −1, it has 2 Zn at 2.02 Å and 1 Sn at 2.09 Å, where Sb had 2 Zn at 2.63 Å and 2 Sn at 2.82 Å (of which 1 Sn is now 3.11 Å away), and lies 0.8 Å off the site.", "At a charge of +1 it or the atoms near it can rearrange, but the best such structure that was found misses being stable by 0.66 eV where it comes nearest: it has 2 Sn at 2.22 Å and 2 Zn at 2.38 to 2.43 Å, where Sb had 2 Zn at 2.63 Å and 2 Sn at 2.82 Å, and lies 0.3 Å off the site.", "These numbers aren't settled, and are only for information. With the Fermi level at the valence-band top, the formation energy came out at 2.96 eV at a charge of +1.", "The remaining notes are on the crystal's structure and ground state.", "In r²SCAN+rVV10, a gap as narrow as this crystal's is often half the real one, or less."]}, "run_times": {"this_property": ["Our DFT code, r²SCAN single point, 2 runs (8 atoms): 7 s (36 k-points) and 10 s (147 k-points) on 4 vCPUs (AMD EPYC).", "Our DFT code, r²SCAN single point with band energies, 5 runs (8 atoms): from 10 s (75 k-points, bands at 4 k-points) to 23 s (5×5×5 k-mesh, bands at 61 k-points) on 4 vCPUs (AMD EPYC), summing to 68 s.", "Our DFT code, HSE06 single point with band energies, 2 runs (8 atoms, 75 k-points, bands at 3 k-points): 73 s to 1.9 min each on 16 vCPUs (AMD EPYC).", "Our DFT code, r²SCAN DFPT permittivity and Born charges with their ground state (8 atoms, 32 k-points): 4.1 min on 4 vCPUs (AMD EPYC).", "Our DFT code, r²SCAN DFPT Γ-point phonons with their ground state (8 atoms, 32 k-points): 21 min on 4 vCPUs (AMD EPYC).", "pydefect, finite-size charge corrections, 8 runs: 1 to 3 s each on 4 vCPUs (Intel Xeon), summing to 16 s.", "Its runs, timed or not, include those on the perfect crystal, and any on an element, but not those behind its hull of competing phases."]}}